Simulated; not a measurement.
{"material": "amorphous SiO₂/largely crystalline HfO₂ with an oxide layer of 75% Li and 25% Sr", "family": "dipole layers between amorphous silica and largely crystalline hafnia", "design": {"dopant": "Sr", "codopant": "Li", "share": 75}, "added_cations_1e14_per_cm2": {"Li": 5.44, "Sr": 1.81}, "method": "Learned potentials made this structure. NEP89 quenched the two films, and PET-MAD relaxed them, and then, with every mass set to 25 u, melted the middle of the stack at 5000 K, held it at 3200 K for 4.5 ps, cooled it to 1400 K in 9 ps and then to 100 K, and relaxed it. r²SCAN at 500 eV (PAW, Γ point, dipole correction) then relaxed it for up to 12 steps, towards 0.12 eV/Å. Atoms tagged 0 stayed where the potentials put them, and those tagged 2 moved as one body. The undoped stacks' and crystalline oxides' values were calculated beforehand in the DFT code, with the same PAW files. A threshold shift is the vacuum step of a blank, which is the same stack with a layer of HfO₂, less this stack's.", "check_against_measurements": "This method missed its check: for six elements, differences between mean shifts were 0.32 V off, where 0.25 was allowed and predicting no change gives 0.44. That supports a large change's direction, and not its size. The other quantities are unchecked. No measured shift was compared for Li. Measured with Sr alone, in other stacks: the most negative of five caps of unknown dose (Kirsch et al., Applied Physics Letters, 2008), whose shifts were 0.25 to 0.6 V in size (Sivasubramani et al., VLSI Symposium 2007).", "limits": "There is no silicon channel, gate metal or fixed charge, and the layer was put at the interface by hand. The potentials have no explicit long-range electrostatics. PET-MAD's energies favour large dipoles more than r²SCAN's do, so it probably exaggerates differences between layers. The slab's free faces can set its gap. The melt's height is fixed by an assumed volume for each oxide, which the added thickness mostly repeats.", "note": "This is one small glass. Its step scatters from glass to glass by 0.6 to 1.2 V, depending on the layer, so only the mean of many is a prediction. A state's shares are as the DFT code divides it among the atoms, and another division would give other shares.", "zero_of_the_shifts": "The blank only adds HfO₂ to HfO₂, which should shift nothing, yet its vacuum step lies 0.26 ± 0.05 V from that of the stack with no layer, for an unknown cause. So the zero of these shifts is unsure by about that much, and those from the blank were mostly more negative than the measured ones.", "threshold_shift_of_all_cells_V": {"mean": -1.035, "standard_error": 0.076, "cells": 128, "mean_from_the_stack_with_no_layer": -0.77}, "r2SCAN": {"vacuum_step_hafnia_less_silica_eV": -0.868, "slab_gap_eV": 4.583, "highest_filled_state_shares": {"Si": 0.0, "O": 0.95, "Hf": 0.05, "Li": 0.0, "Sr": 0.0}, "lowest_empty_state_shares": {"Si": 0.0, "O": 0.4, "Hf": 0.6, "Li": 0.0, "Sr": 0.0}, "threshold_shift_V": -0.733, "largest_force_left_eV_per_angstrom": 0.093, "dopants": {"Li": {"effective_coordination_number": 3.08, "oxygen_bond_angstrom": 1.931, "share_of_its_oxygens_on_Si": 0.29, "share_of_its_oxygens_on_Hf": 0.82}, "Sr": {"effective_coordination_number": 4.74, "oxygen_bond_angstrom": 2.498, "share_of_its_oxygens_on_Si": 0.62, "share_of_its_oxygens_on_Hf": 0.62}}, "Si_O_Si_bridges": 44, "oxygens_on_one_Si": 8, "O_O_bonds": 0}, "structure_from_the_learned_potentials": {"cell_angstrom": [10.5, 10.5, 28.0], "elements": "Si Si Si Si O Si O O O O O O O O Si O Si O O O O Si Si O Si O Si Si O Si O Si O O Si O O Si Si O Si O O O Si O Si O O O O O O O O Si O O O Si O O O O O O Si O O O Si O O O O Hf Hf Hf O O Hf O Hf O Hf O O Hf O O Hf Hf O O Hf Hf O O Hf Hf O O O O Hf O O Hf O Hf O O Hf O O O O O O O Hf O O O O Hf Hf O O O O O Hf Hf O O O O O O O O Hf Hf Li Li O Sr O Li Li Li Li Sr O O O", "tags": "1011010101001010100110011001000000101001000111001101111100101101010111101222222221111221111221211111112211122121212122121112112122111222121222221111111111111", "positions_angstrom": [[5.282, 9.69, 11.864], [0.029, 0.477, 6.329], [3.859, 1.801, 11.863], [1.335, 1.18, 10.021], [0.359, 4.674, 5.69], [9.137, 2.586, 11.145], [9.82, 3.483, 7.712], [8.276, 1.288, 11.663], [0.684, 6.24, 7.9], [6.911, 9.519, 12.044], [0.181, 1.954, 5.678], [3.672, 9.9, 7.981], [0.106, 7.529, 10.086], [10.15, 7.222, 5.701], [4.392, 3.876, 9.648], [7.643, 7.976, 5.779], [10.323, 6.138, 9.248], [6.54, 6.491, 7.577], [8.519, 3.264, 5.409], [4.869, 10.075, 10.344], [1.132, 8.441, 12.366], [5.299, 6.483, 8.589], [2.772, 0.63, 7.38], [3.539, 2.682, 13.175], [8.331, 10.194, 11.549], [7.267, 3.893, 7.631], [9.726, 9.904, 8.85], [4.806, 6.791, 13.148], [4.418, 3.445, 8.08], [9.18, 8.419, 6.206], [9.658, 9.838, 5.53], [4.358, 3.107, 6.51], [4.987, 6.878, 5.498], [2.139, 1.494, 8.608], [1.818, 4.968, 10.974], [1.559, 10.446, 6.538], [4.659, 8.275, 12.381], [0.732, 6.16, 6.27], [6.57, 6.749, 5.989], [5.07, 7.909, 9.26], [3.713, 6.039, 6.161], [9.44, 8.628, 7.825], [3.912, 6.239, 7.765], [4.784, 2.705, 10.776], [4.005, 9.126, 9.364], [3.618, 6.644, 14.273], [8.556, 4.02, 8.586], [9.779, 0.637, 7.774], [4.751, 0.571, 12.568], [9.536, 7.409, 13.852], [2.232, 6.563, 5.768], [0.143, 2.138, 10.619], [5.345, 5.232, 9.672], [9.39, 9.657, 12.635], [8.301, 3.096, 9.849], [10.45, 8.712, 13.492], [7.074, 5.351, 5.338], [8.817, 5.601, 8.909], [8.903, 3.647, 12.299], [9.993, 3.36, 6.101], [0.388, 4.96, 10.207], [2.521, 1.183, 11.145], [3.708, 4.437, 5.813], [0.566, 10.238, 9.754], [3.584, 1.677, 6.421], [1.569, 4.481, 12.474], [7.146, 3.866, 6.007], [2.851, 4.153, 10.053], [2.603, 8.756, 10.068], [8.56, 9.812, 9.981], [1.515, 7.89, 10.898], [5.812, 2.971, 5.776], [9.94, 3.288, 17.497], [0.824, 6.7, 22.609], [7.827, 6.699, 22.602], [4.327, 0.08, 21.131], [6.076, 2.745, 22.232], [7.826, 0.082, 21.133], [6.076, 4.216, 20.839], [9.578, 6.744, 20.646], [9.575, 2.744, 22.238], [0.609, 9.343, 14.827], [3.058, 4.602, 13.911], [4.522, 5.306, 12.484], [0.853, 9.663, 16.868], [6.077, 6.743, 20.646], [9.577, 4.216, 20.848], [4.165, 4.414, 17.34], [4.57, 8.033, 18.522], [4.327, 5.562, 19.047], [7.852, 9.389, 17.367], [7.827, 5.33, 21.129], [7.822, 3.892, 22.659], [0.795, 5.684, 18.964], [0.826, 5.332, 21.134], [8.058, 4.388, 17.147], [7.537, 2.63, 18.029], [6.15, 10.478, 17.029], [0.926, 4.667, 17.136], [2.679, 1.523, 18.427], [4.603, 2.576, 17.969], [6.333, 6.684, 13.671], [2.573, 1.496, 20.649], [2.575, 9.468, 20.848], [9.433, 1.587, 18.458], [0.807, 0.636, 18.866], [4.18, 3.862, 15.4], [0.824, 0.082, 21.135], [6.078, 1.493, 20.649], [6.194, 6.868, 18.479], [2.572, 6.747, 20.651], [2.282, 3.431, 17.936], [4.326, 5.331, 21.13], [6.055, 5.228, 17.133], [4.328, 6.697, 22.604], [7.868, 4.488, 15.199], [9.575, 9.467, 20.843], [4.327, 3.89, 22.657], [4.233, 0.293, 19.01], [6.077, 9.465, 20.842], [6.033, 1.29, 18.491], [7.856, 0.284, 19.036], [7.953, 5.551, 18.927], [0.826, 1.45, 22.609], [9.602, 8.383, 16.918], [9.695, 7.084, 18.57], [2.576, 2.744, 22.235], [2.568, 8.61, 16.922], [7.825, 9.141, 22.659], [0.823, 9.142, 22.66], [0.854, 8.298, 18.692], [2.673, 5.929, 17.025], [2.701, 7.283, 18.549], [2.575, 7.995, 22.236], [4.327, 9.139, 22.658], [0.826, 3.893, 22.662], [9.665, 5.802, 16.86], [7.826, 1.45, 22.608], [6.898, 7.718, 16.652], [4.325, 1.448, 22.604], [2.576, 4.217, 20.845], [9.575, 1.496, 20.652], [6.076, 7.993, 22.232], [9.575, 7.994, 22.232], [7.699, 7.863, 13.234], [4.358, 9.497, 17.389], [2.26, 0.781, 16.648], [9.976, 4.983, 13.838], [9.418, 0.351, 16.947], [9.034, 7.187, 15.677], [3.276, 1.844, 15.164], [2.732, 7.355, 15.637], [6.423, 6.293, 15.509], [6.548, 3.992, 13.194], [7.873, 8.139, 18.944], [1.405, 4.511, 15.173], [2.322, 6.503, 11.051]]}, "structure_after_r2SCAN": {"cell_angstrom": [10.5, 10.5, 28.0], "elements": "Si Si Si Si O Si O O O O O O O O Si O Si O O O O Si Si O Si O Si Si O Si O Si O O Si O O Si Si O Si O O O Si O Si O O O O O O O O Si O O O Si O O O O O O Si O O O Si O O O O Hf Hf Hf O O Hf O Hf O Hf O O Hf O O Hf Hf O O Hf Hf O O Hf Hf O O O O Hf O O Hf O Hf O O Hf O O O O O O O Hf O O O O Hf Hf O O O O O Hf Hf O O O O O O O O Hf Hf Li Li O Sr O Li Li Li Li Sr O O O", "tags": "1011010101001010100110011001000000101001000111001101111100101101010111101222222221111221111221211111112211122121212122121112112122111222121222221111111111111", "positions_angstrom": [[5.421, 9.764, 11.79], [0.029, 0.477, 6.329], [3.922, 1.824, 11.829], [1.366, 1.175, 10.029], [0.359, 4.674, 5.69], [9.224, 2.675, 11.159], [9.82, 3.483, 7.712], [8.337, 1.406, 11.702], [0.684, 6.24, 7.9], [7.039, 9.635, 12.073], [0.181, 1.954, 5.678], [3.672, 9.9, 7.981], [0.142, 7.555, 10.058], [10.15, 7.222, 5.701], [4.431, 3.881, 9.631], [7.643, 7.976, 5.779], [10.325, 6.148, 9.249], [6.54, 6.491, 7.577], [8.519, 3.264, 5.409], [5.026, 10.131, 10.258], [1.28, 8.477, 12.281], [5.299, 6.483, 8.589], [2.772, 0.63, 7.38], [3.661, 2.735, 13.13], [8.436, 10.322, 11.551], [7.267, 3.893, 7.631], [9.726, 9.904, 8.85], [5.028, 6.866, 12.987], [4.418, 3.445, 8.08], [9.18, 8.419, 6.206], [9.658, 9.838, 5.53], [4.358, 3.107, 6.51], [4.987, 6.878, 5.498], [2.139, 1.494, 8.608], [1.887, 5.004, 10.886], [1.559, 10.446, 6.538], [4.825, 8.321, 12.212], [0.732, 6.16, 6.27], [6.57, 6.749, 5.989], [5.106, 7.918, 9.247], [3.713, 6.039, 6.161], [9.44, 8.628, 7.825], [3.912, 6.239, 7.765], [4.821, 2.696, 10.718], [4.089, 9.168, 9.355], [3.824, 6.761, 14.081], [8.556, 4.02, 8.586], [9.779, 0.637, 7.774], [4.819, 0.595, 12.51], [9.731, 7.632, 13.812], [2.232, 6.563, 5.768], [0.194, 2.157, 10.609], [5.385, 5.227, 9.642], [9.586, 9.829, 12.556], [8.338, 3.134, 9.875], [10.666, 8.899, 13.409], [7.074, 5.351, 5.338], [8.817, 5.601, 8.909], [9.074, 3.767, 12.291], [9.993, 3.36, 6.101], [0.411, 4.981, 10.208], [2.566, 1.195, 11.142], [3.708, 4.437, 5.813], [0.581, 10.236, 9.744], [3.584, 1.677, 6.421], [1.76, 4.556, 12.403], [7.146, 3.866, 6.007], [2.878, 4.148, 9.976], [2.683, 8.845, 10.057], [8.57, 9.896, 9.981], [1.593, 7.927, 10.809], [5.812, 2.971, 5.776], [10.391, 3.636, 17.348], [1.308, 7.108, 22.395], [8.311, 7.108, 22.388], [4.811, 0.489, 20.917], [6.56, 3.154, 22.018], [8.31, 0.491, 20.919], [6.56, 4.624, 20.625], [10.062, 7.153, 20.432], [10.059, 3.153, 22.024], [0.936, 9.599, 14.64], [3.314, 4.724, 13.773], [4.759, 5.376, 12.334], [1.308, 9.979, 16.677], [6.561, 7.152, 20.432], [10.061, 4.624, 20.634], [4.609, 4.758, 17.122], [5.05, 8.409, 18.253], [4.776, 5.949, 18.823], [8.319, 9.75, 17.142], [8.311, 5.739, 20.915], [8.306, 4.301, 22.445], [1.278, 6.077, 18.774], [1.311, 5.741, 20.92], [8.51, 4.729, 17.017], [8.006, 2.968, 17.847], [6.63, 10.854, 16.786], [1.361, 5.005, 16.994], [3.156, 1.879, 18.229], [5.074, 2.937, 17.771], [6.551, 6.792, 13.523], [3.057, 1.904, 20.435], [3.059, 9.877, 20.634], [9.905, 1.921, 18.254], [1.281, 0.992, 18.671], [4.615, 4.107, 15.192], [1.308, 0.491, 20.921], [6.562, 1.901, 20.435], [6.65, 7.236, 18.263], [3.056, 7.155, 20.437], [2.748, 3.78, 17.759], [4.81, 5.74, 20.916], [6.498, 5.57, 16.957], [4.812, 7.106, 22.391], [8.244, 4.778, 15.086], [10.059, 9.876, 20.629], [4.811, 4.299, 22.443], [4.713, 0.65, 18.794], [6.561, 9.873, 20.628], [6.498, 1.64, 18.276], [8.326, 0.633, 18.816], [8.411, 5.929, 18.742], [1.31, 1.859, 22.396], [10.056, 8.725, 16.734], [10.159, 7.455, 18.37], [3.06, 3.153, 22.021], [3.031, 8.939, 16.658], [8.309, 9.55, 22.445], [1.307, 9.551, 22.446], [1.338, 8.67, 18.461], [3.113, 6.257, 16.809], [3.184, 7.633, 18.312], [3.059, 8.404, 22.022], [4.811, 9.548, 22.445], [1.31, 4.301, 22.448], [10.104, 6.139, 16.696], [8.31, 1.858, 22.394], [7.413, 8.036, 16.402], [4.809, 1.857, 22.39], [3.06, 4.626, 20.632], [10.06, 1.904, 20.438], [6.56, 8.402, 22.018], [10.059, 8.402, 22.018], [7.901, 8.019, 13.192], [4.809, 9.874, 17.12], [2.726, 1.107, 16.462], [10.25, 5.206, 13.721], [9.892, 0.707, 16.729], [9.298, 7.494, 15.606], [3.63, 2.018, 14.993], [3.033, 7.641, 15.393], [6.859, 6.561, 15.338], [6.778, 4.116, 13.275], [8.316, 8.51, 18.723], [1.729, 4.78, 15.046], [2.403, 6.535, 10.875]]}, "run_times": ["melt and quench of 2 cells with the learned potential PET-MAD, 64 runs (157 atoms): 3,216 to 5,076 s each on 4 vCPUs (AMD EPYC).", "r²SCAN relaxation, 128 runs (157 atoms): 80 to 782 s each on 16 vCPUs (AMD EPYC, Intel Xeon).", "HSE06 single point, 4 runs (157 atoms): 375 to 654 s each on 16 vCPUs (AMD EPYC)."]}